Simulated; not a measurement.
{"formula": "Sc2Cr4Si5", "space_group": "Ibam", "property": "a calculation that gave no result", "of": {"calculation": "magnetocrystalline anisotropy", "settings": {"functional": "r2SCAN", "self-consistent": false}}, "method": {"name": "magnetocrystalline anisotropy, for the crystal as relaxed in r²SCAN", "program": "dft"}, "notes": ["The remaining notes are on the crystal's structure and ground state.", "r²SCAN puts the magnetic metals Cr, Fe and Co too low in energy beside many of their compounds, so one that has been made can seem unstable, most of all where that element is among its competing phases.", "r²SCAN can give a metal moments that are too large, or that the real one lacks, and can choose the wrong order."], "caution": "The crystal's structure or ground state is in some doubt; see the notes after the results.", "structure": {"cell": {"a": 7.591, "b": 16.163, "c": 4.931}, "sites": [["Sc", "8j", 0.12, 0.1417, 0], ["Cr", "8g", 0, 0.309, 0.25], ["Cr", "8j", 0.2448, 0.4382, 0], ["Si", "4a", 0, 0, 0.25], ["Si", "8j", 0.0773, 0.5632, 0], ["Si", "8j", 0.2043, 0.7905, 0]], "relaxed_in": "r²SCAN", "starting_structure": "a calculated one from the Materials Project"}, "ground_state": {"method": "r²SCAN", "program": "dft", "energy_above_hull_meV_per_atom": 3, "magnetic_order": "antiferromagnetic"}, "notes_on_the_results": {"notes": ["The anisotropy is not settled, since the spins' response to spin–orbit coupling comes out unstable. An unstable response may be the method's fault, or the calculated collinear order may be no minimum.", "The remaining notes are on the crystal's structure and ground state.", "In its magnetic order, a distortion shifts atoms by up to 0.01 Å, which is averaged out in the structure that is given."]}, "run_times": {"this_calculation": ["r²SCAN single point with force-theorem magnetic anisotropy, stopped by an error, 3 runs (22 atoms, 135 k-points, spin-polarised): 3.2 to 5.8 min each on 16 vCPUs (AMD EPYC), summing to 12 min."]}}